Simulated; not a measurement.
{"formula": "Li2Rh", "space_group": "P6/mmm", "property": "relaxed structure and formation energy", "method": {"name": "r²SCAN", "program": "dft", "known_error": "On alloys and other crystals with few anions or none in our tests, it missed measured formation enthalpies by 0.05 eV per atom and volumes by 1.5% on average. Its competing phases and elements may have used any of our builds. Put on one zero, their energies agreed within 0.13 meV per atom in nine of ten, but about one magnetic run in fifty ended in another state."}, "notes": ["A learned potential took the relaxation's first steps, and DFT finished it. No distortion of lower symmetry was looked for, except any that an order of spins or orbitals brings, so the crystal may be unstable against one.", "The hull is built from a list of measured and predicted phases of these elements, in the same method. Most of those were relaxed by a learned potential and then loosely by DFT, which in a few left the potential's cell as it was.", "In our tests the cohesive energies of 22 transition metals missed by 0.4 eV per atom on average, and a compound carries its elements' errors in proportion.", "The states at the Fermi level are averaged over about 0.1 eV.", "The formation energy is relative to bcc Li and fcc Rh."], "values": {"formation_energy_eV_per_atom": -0.13, "energy_above_hull_meV_per_atom": 25, "cohesive_energy_eV_per_atom": 3.0, "band_gap_eV": 0.0, "states_at_fermi_level_per_eV_per_atom": 0.28, "unenhanced_sommerfeld_coefficient_mJ_per_K2_per_mol_of_atoms": 0.67, "density_g_per_cm3": 4.88, "volume_Å3_per_atom": 13.24, "magnetic_order": "none", "dimensions_of_bonding": 3, "is_polar": false, "nearest_neighbours_Å": {"Li–Li": 2.44, "Rh–Rh": 2.44}, "neighbours": {"Li": "5 Li (2 at 2.44 and 3 at 2.50 Å) and 6 Rh at 2.78 Å", "Rh": "2 Rh at 2.44 Å (180° apart) and 12 Li at 2.78 Å"}, "lowest_mixture_of_other_formulas": [{"formula": "Li3Rh2", "space_group": "P4_132", "share_of_atoms": 0.833, "formation_energy_eV_per_atom": -0.186, "structure_is_from": "our own calculations"}, {"formula": "Li", "share_of_atoms": 0.167}], "energy_above_that_mixture_meV_per_atom": 25}, "structure": {"cell": {"a": 4.335, "c": 2.441}, "sites": [["Li", "2c", "1/3", "2/3", 0], ["Rh", "1b", 0, 0, 0.5]], "relaxed_in": "r²SCAN", "before_relaxation": {"source": "a calculated one, made by putting other elements into a structure from the Materials Project or the Crystallography Open Database and relaxing it with the learned potential PET-OMat", "space_group": "P6/mmm", "cell": {"a": 4.319, "c": 2.474}, "sites": [["Li", "2c", "1/3", "2/3", 0], ["Rh", "1b", 0, 0, 0.5]]}}, "notes_on_the_results": {"notes": ["An estimate puts this formula's other structure higher. It rests on a stored DFT result in the DFT code's r²SCAN+rVV10, shifted by a fit to the scale of the DFT code's r²SCAN. Only the shift depends on a structure that a learned potential relaxed. The nearest is in space group R32, and is estimated to lie about 15 meV per atom higher.", "The relaxed crystal is itself among the listed phases, one from OQMD.", "No lower state came from starting with parallel or opposed spins."]}, "run_times": {"relaxation_and_ground_state": ["The learned potential PET-MAD, first guess at the structure, which DFT may not use (3 atoms): 11 s on 4 vCPUs (Intel Xeon).", "r²SCAN single point, 9 runs: from 2 s (3 atoms, 896 k-points, light settings) to 6 s (3 atoms, 896 k-points, spin-polarised, light settings) on 4 vCPUs, summing to 32 s.", "r²SCAN relaxation, 2 runs (3 atoms): 4 s (1,215 k-points, 6 steps) and 14 s (6,075 k-points, 5 steps) on 4 vCPUs.", "r²SCAN single point with band energies (3 atoms, 1,296 k-points, bands at 398 k-points): 4 s on 4 vCPUs (AMD EPYC).", "Together these used 4.3 vCPU-minutes."]}}